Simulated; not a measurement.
{"formula": "Ra3MgTa2O9", "space_group": "P-3m1", "property": "relaxed structure and formation energy", "method": {"name": "r²SCAN", "program": "dft", "known_error": "On oxides and halides in our tests, it missed measured formation enthalpies by 0.07 eV per atom and volumes by 1% on average."}, "notes": ["A learned potential took the relaxation's first steps, and DFT finished it. No distortion of lower symmetry was looked for, except any that an order of spins or orbitals brings, so the crystal may be unstable against one.", "The values with spin–orbit coupling rest on a further run, with no atom moved. All the others leave it out.", "The hull is built from a list of measured and predicted phases of these elements, in the same method. Most of those were relaxed by a learned potential and then loosely by DFT, which in a few left the potential's cell as it was.", "In our tests the cohesive energies of 22 transition metals missed by 0.4 eV per atom on average, and a compound carries its elements' errors in proportion.", "A label such as Ra1 counts that element's sites, in the structure's order.", "The formation energy is relative to bcc Ra, hcp Mg, bcc Ta and O₂ molecules.", "Our list of phases has no other structure of this formula, so none was compared.", "Nearly all the compounds of Ra from which the hull is built are copies of like elements' compounds, so a missing competing phase is likelier than usual.", "Radium has no stable isotope, so this crystal is radioactive.", "In a wide-gap oxide of Ti, V, Nb, Ta, Mo or W, the gap in r²SCAN is typically 0 to 15% below the measured edge of absorption, by our tests.", "With spin–orbit coupling a gap in r²SCAN is usually too narrow, so it needn't be nearer the real one than the gap without."], "values": {"formation_energy_eV_per_atom": -3.21, "energy_above_hull_meV_per_atom": 0, "cohesive_energy_eV_per_atom": 6.38, "band_gap_eV": 3.95, "gap_is_direct": false, "least_direct_gap_eV": 4.01, "density_g_per_cm3": 9.36, "volume_Å3_per_atom": 14.29, "magnetic_order": "none", "formation_energy_with_spin_orbit_eV_per_atom": -3.207, "band_gap_with_spin_orbit_eV": 3.8, "least_direct_gap_with_spin_orbit_eV": 3.8, "dimensions_of_bonding": 3, "is_polar": false, "nearest_neighbours_Å": {"Ta–O": 1.93, "Mg–O": 2.18, "Ra–O": 2.92}, "neighbours": {"Ra1": "12 O (6 at 2.92 and 6 at 2.93 Å) [RaO₁₂ cuboctahedron]", "Ra2": "12 O (6 at 2.93 and 6 at 2.95 Å) [RaO₁₂ cuboctahedron]", "Mg": "6 O at 2.18 Å [MgO₆ octahedron]", "Ta": "6 O (3 at 1.93 and 3 at 2.11 Å) [TaO₆ octahedron]", "O1": "2 Ta at 2.11 Å (180° apart) and 4 Ra (2 at 2.93 and 2 at 2.95 Å)", "O2": "1 Ta at 1.93 Å, 1 Mg at 2.18 Å and 4 Ra (1 at 2.92, 2 at 2.93 and 1 at 2.95 Å)"}, "shortest_distances_of_other_pairs_Å": {"Ra–Ta": 3.52, "Ra–Mg": 3.59}, "lowest_mixture_of_other_formulas": [{"formula": "Ra5Ta4O15", "space_group": "P-3m1", "share_of_atoms": 0.533, "formation_energy_eV_per_atom": -3.222, "structure_is_by_analogy": true}, {"formula": "Ra4Ta2O9", "space_group": "P6_3/m", "share_of_atoms": 0.333, "formation_energy_eV_per_atom": -3.137, "structure_is_by_analogy": true}, {"formula": "MgO", "space_group": "Fm-3m", "share_of_atoms": 0.133, "formation_energy_eV_per_atom": -2.973, "structure_is_from": "the Materials Project"}], "energy_above_that_mixture_meV_per_atom": -49}, "structure": {"cell": {"a": 5.863, "c": 7.201}, "sites": [["Ra", "1a", 0, 0, 0], ["Ra", "2d", "1/3", "2/3", 0.3357], ["Mg", "1b", 0, 0, 0.5], ["Ta", "2d", "1/3", "2/3", 0.8242], ["O", "3e", 0.5, 0, 0], ["O", "6i", 0.1738, 0.8262, 0.6774]], "relaxed_in": "r²SCAN", "before_relaxation": {"source": "a guess, made by putting other elements into another crystal's structure, with its cell estimated from like compounds, by learned potentials and a fit to DFT's volumes", "space_group": "P-3m1", "cell": {"a": 5.879, "c": 7.208}, "sites": [["Ra", "1a", 0, 0, 0], ["Ra", "2d", "1/3", "2/3", 0.3331], ["Mg", "1b", 0, 0, 0.5], ["Ta", "2d", "1/3", "2/3", 0.8239], ["O", "3e", 0.5, 0, 0], ["O", "6i", 0.1735, 0.8265, 0.6776]]}}, "notes_on_the_results": {"notes": ["Through its 12 O, Ra1 shares faces with 6 Ra, 2 Mg and 6 Ta, and corners with 12 Ra. Through its 12 O, Ra2 shares faces with 6 Ra, 3 Mg and 5 Ta, and corners with 12 Ra. Through its 6 O, Mg shares faces with 8 Ra, and corners with 6 Ta. Through its 6 O, Ta shares faces with 8 Ra, and corners with 3 Mg and 3 Ta (Ta–O–Ta 180°).", "The relaxed crystal is itself among the listed phases, one built by analogy with a form of Ba₃MgTa₂O₉.", "No moments survive from a start with parallel spins.", "The band gap is indirect, from A to Γ. The least direct gap lies at Γ."]}, "run_times": {"relaxation_and_ground_state": ["The learned potential PET-MAD, first guess at the structure, which DFT may not use (15 atoms): 14 s on 4 vCPUs (Intel Xeon).", "r²SCAN single point, 3 runs (15 atoms): from 11 s (36 k-points) to 48 s (4×4×4 k-mesh, spin-polarised) on 4 vCPUs (Intel Xeon), summing to 87 s.", "r²SCAN relaxation (15 atoms, 4×4×4 k-mesh, 8 steps): 62 s on 4 vCPUs (Intel Xeon).", "r²SCAN single point with band energies, 2 runs (15 atoms, 4×4×4 k-mesh): 21 s (bands at 6 k-points) and 31 s (bands at 39 k-points) on 4 vCPUs (Intel Xeon).", "r²SCAN+SOC single point with band energies, 2 runs (15 atoms, 36 k-points): 31 s (bands at 8 k-points) and 3.6 min (with a search for the band edges over many further k-points) on 16 vCPUs (Intel Xeon).", "Together these used 80 vCPU-minutes."]}}